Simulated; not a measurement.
{"formula": "CsCdMnCl6", "space_group": "C2", "property": "Bader charges", "method": {"name": "r²SCAN+U+rVV10 (U = 1.7 eV on Mn), with Bader's analysis of the density", "program": "our DFT code", "known_error": "In our tests on over 100 crystals, our DFT code's and VASP's mean charges of an element differed by 0.01 e in the median, and by about 0.3 e at most, in perchlorates, where our DFT code's match a calculation with all the electrons."}, "notes": ["Sites are numbered by element in the order of the structure's list, and are given only where an element's atoms differ by 0.05 e or more.", "A Bader charge is not an oxidation state: in a salt it's usually smaller, and in an alloy it also counts how the atoms share the space.", "Our own script averages the atoms' charges, and gives any maximum of the density on a bond between two like atoms of a non-metal or metalloid to those atoms.", "The remaining notes are on the crystal's structure and ground state.", "In our tests on five chlorides and bromides, the gap in r²SCAN with a U was up to 1.5 eV too narrow.", "r²SCAN+U+rVV10 can choose the wrong magnetic order, or give one to a crystal that really has none."], "caution": "The crystal's structure or ground state is in some doubt; see the notes after the results.", "structure": {"cell": {"a": 6.79, "b": 10.807, "c": 7.725, "beta": 93.79}, "sites": [["Cs", "2a", 0, 0, 0], ["Cd", "2b", 0, 0.6736, 0.5], ["Mn", "2b", 0, 0.3197, 0.5], ["Cl", "4c", 0.1398, 0.4735, 0.6746], ["Cl", "4c", 0.1709, 0.1732, 0.6709], ["Cl", "4c", 0.2098, 0.8061, 0.7089]], "relaxed_in": "r²SCAN+U+rVV10 (U = 1.7 eV on Mn)", "starting_structure": "a calculated one from the Alexandria database"}, "values": {"mean_charges_e": {"Cs": 0.9, "Cd": 1.22, "Mn": 1.62, "Cl": -0.62}, "charges_of_unlike_sites_e": {"Cl1": -0.59, "Cl2": -0.6, "Cl3": -0.69}, "mean_basin_volumes_Å3": {"Cs": 38.8, "Cd": 16.1, "Mn": 9.6, "Cl": 31.4}}, "ground_state": {"method": "r²SCAN+U+rVV10", "program": "our DFT code", "energy_above_hull_meV_per_atom": 59, "magnetic_order": "ferromagnetic", "kind_of_order_is_decided_in_this_method": false}, "notes_on_the_results": {"notes": ["The basins leave out 11% of the cell, where the density is under 0.001 electrons per bohr³.", "The remaining notes are on the crystal's structure and ground state.", "The magnetic order is undecided, since the lowest states are too close to rank with confidence."]}, "run_times": {"this_property": ["Our DFT code, r²SCAN+U+rVV10 single point with Bader charges (9 atoms, 196 k-points, spin-polarised): 56 s on 16 vCPUs (Intel Xeon)."]}}